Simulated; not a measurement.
{"formula": "PdPuCl6", "space_group": "C2/m", "property": "refractive index and optical absorption", "method": {"name": "r²SCAN+rVV10 by independent particles, moved to HSE06's gap, without excitons, local fields, phonons or spin–orbit coupling", "program": "dft", "known_error": "We have no test on magnets, and in our tests on 54 other crystals with direct gaps over 1.2 eV, it missed the refractive index measured below the gap by 3% on average."}, "notes": ["Spin–orbit coupling, which is left out, splits a partly filled f shell, and may change the gap and this spectrum markedly.", "The onsets share the error of HSE06's gap. We have no test on such magnets, and in our tests on four magnetic dioxides of actinides HSE06 missed the measured gap by 0.3 eV on average.", "The remaining notes are on the crystal's structure and ground state.", "A partly filled 5f shell has several states in r²SCAN, and a calculation can end in one that is up to 0.1 eV per atom above the lowest, with another gap and another ranking of the magnetic orders.", "r²SCAN puts the filled 5f levels of plutonium too high and the empty ones too low, so the real gap may be much wider than r²SCAN's, as it was by 1.5 to 2 eV in our tests of three dioxides.", "r²SCAN+rVV10 can choose the wrong magnetic order, or give one to a crystal that really has none."], "caution": "Some of these results are doubtful; see the notes after them.", "values": {"refractive_index_at_long_wavelengths": 2.19, "electronic_permittivity": 4.83, "refractive_index_at_589_nm": 2.91, "refractive_index_at_589_nm_by_polarisation": {"along b": 2.11, "at 56° from c": 2.24, "at 34° from a": 4.37}, "birefringence_at_long_wavelengths": 0.48, "birefringence_at_589_nm": 2.266, "abbe_number": null, "onset_of_direct_absorption_at_1_per_μm_eV": 2.0, "onset_above_band_gap_eV": 0.03, "onset_of_direct_absorption_at_10_per_μm_eV": 2.17, "direct_absorption_at_589_nm_per_μm": 5.0, "efficiency_of_an_ideal_solar_cell_0.5_μm_thick_by_direct_absorption_percent": 22.2}, "structure": {"cell": {"a": 6.635, "b": 10.45, "c": 6.66, "beta": 112.59}, "sites": [["Pd", "2a", 0, 0, 0], ["Pu", "2d", 0, 0.5, 0.5], ["Cl", "4i", 0.277, 0, 0.7313], ["Cl", "8j", 0.2117, 0.161, 0.2246]], "relaxed_in": "r²SCAN+rVV10", "starting_structure": "a calculated one from the Alexandria database"}, "ground_state": {"method": "r²SCAN+rVV10", "program": "dft", "energy_above_hull_meV_per_atom": 55, "magnetic_order": "antiferromagnetic", "kind_of_order_is_decided_in_this_method": false}, "notes_on_the_results": {"notes": ["Every transition is moved up by 1.13 eV, which makes the least direct gap 1.99 eV, as in HSE06. That is also its band gap, to within 0.02 eV.", "The transition across r²SCAN+rVV10's least direct gap is forbidden or nearly so: its Kane energy 2|p|²/m is under 0.01 eV. No transition at that point up to 3.0 eV higher has a mean Kane energy of 1 eV.", "Some polarisation reaches 1 per μm at 1.99 eV, and at 2.55 eV all of them do, a spread of 0.56 eV. The first polarisation lies at 30° from a and the last along b, 90° apart.", "Up to 9 eV, the mean ε₂, smoothed by 0.1 eV, has 5 peaks, of which the lowest in energy and the most prominent are 7.8 at 2.3 eV, 1.9 at 3.6 eV, 3.9 at 5.1 eV and 3.8 at 6.1 eV.", "Light of 589 nm lies above the direct gap, so the index there is the real part of a complex one, which we haven't tested and which can change fast with the wavelength. The mean index doesn't rise from 656 nm to 486, where it is 2.58 and 1.71, so it has no Abbe number.", "The mean indices, the absorption, its onsets and the efficiency are from n and k averaged over the three principal polarisations, whose permittivities are the eigenvalues of the complex tensor. The electronic permittivity is the mean of those eigenvalues in the static limit, and so needn't be the mean index squared. At 589 nm the three polarisations have indices of 2.11, 2.24 and 4.37, and coefficients 4πk/λ of 0.24, 0.47 and 14 per μm. The onsets that are given for single polarisations are for linear ones, which needn't be these. Where the polarisations differ much, a real film or powder can be far from their mean, depending on its grains' size and orientation.", "Sunlight (AM1.5G) offers 15.1 mA/cm² above the band gap of 1.98 eV, of which a film 500 nm thick on a mirror, with no reflection at its front, absorbs 14.4. With only the radiative loss of a perfect absorber with that gap, a film's efficiency would be 22.2%. That is as uncertain as the absorption near the edge.", "The shift exceeds the gap that it corrects, so the strength of the absorption near the edge is uncertain. Where that absorption is strong, the index is uncertain too, even at long wavelengths. In a magnet one shift for all transitions is crude, and those within an ion's own shell, which colour many such crystals, are missing. Local fields would lower the index and the absorption most for light polarised perpendicular to its chains. With Pu, spin–orbit coupling could lower the edge by anything from almost nothing to about 1.2 eV, and no value from this spectrum is corrected for that. If p, d or f levels of Pu form a band edge, spin–orbit coupling mixes them, which can brighten a weak or forbidden transition, though not one that parity forbids, and can shrink the spread between polarisations. r²SCAN+rVV10 misplaces the f levels of Pu, so the transitions from or to them are unreliable.", "The remaining notes are on the crystal's structure and ground state.", "The ground state's moments on plutonium are the spins alone, without the orbital moments that spin–orbit coupling brings. The real moments on plutonium, and their order, may be quite different, or they may vanish.", "The magnetic order is undecided, since the lowest states are too close to rank with confidence.", "The gap depends on the order: in r²SCAN+rVV10 and on the same k-points, another state, with a net moment of 4.0 μB per formula unit, has a gap that is 0.18 eV narrower."]}, "run_times": {"this_property": ["HSE06 single point with band energies (16 atoms, 24 k-points, bands at 9 k-points, spin-polarised): 15 min on 16 vCPUs (Intel Xeon).", "HSE06 single point with band energies (16 atoms, 24 k-points, bands at 9 k-points, spin-polarised): 11 min on 32 vCPUs (Intel Xeon).", "PBEsol+U single point, 2 runs (16 atoms, 9 k-points, spin-polarised): 10 to 13 s each on 4 vCPUs (Intel Xeon).", "PBEsol+U search for the lowest filling of the orbitals (16 atoms, 9 k-points, spin-polarised, light settings): 66 s on 4 vCPUs (Intel Xeon).", "r²SCAN+rVV10 single point with independent-particle optics, 2 runs (16 atoms, 96 k-points, spin-polarised): 78 s (1 k-point for the optics, 59 empty bands) and 5.9 min (111 empty bands, k·p interpolation between the k-points) on 16 vCPUs.", "Together these used 12 vCPU-hours."]}}